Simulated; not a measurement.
{"formula": "Cs2V4O9", "space_group": "I-42d", "property": "band gap and magnetic moments under pressure", "method": {"name": "r²SCAN+U (U = 1 eV on V), from cells of slightly less and more volume with the shape and atoms relaxed, at 0 K", "program": "dft", "known_error": "In our tests of r²SCAN on nine mostly stiff crystals without moments, the gap's dE/d ln V was on average 1.0 eV from the measured one and its dE/dP 7 meV per GPa, though a soft crystal's error per GPa can be many times that, and those tests say nothing of a magnet's slopes."}, "notes": ["The remaining notes are on the crystal's structure and ground state.", "r²SCAN+U can choose the wrong magnetic order, or give one to a crystal that really has none.", "A U can give moments to a compound with one d electron that really has none, as it does the metal SrVO₃, and VO₂, whose ions really pair."], "caution": "Some of these results are doubtful; see the notes after them.", "structure": {"cell": {"a": 5.731, "c": 30.554}, "sites": [["Cs", "8d", 0.2708, 0.25, 0.125], ["V", "16e", 0.1426, 0.7103, 0.0241], ["O", "4a", 0, 0, 0], ["O", "16e", 0.121, 0.6849, 0.4836], ["O", "16e", 0.2149, 0.7359, 0.1753]], "relaxed_in": "r²SCAN+U (U = 1 eV on V)", "starting_structure": "a calculated one from the Materials Project"}, "values": {"gap_slope_with_pressure_meV_per_GPa": -1.2, "gap_slope_with_log_volume_eV": 0.05, "least_direct_gap_slope_with_log_volume_eV": 0.05, "log_moment_slope_with_log_volume": 0.11, "hydrostatic_bulk_modulus_GPa": 41.7}, "ground_state": {"method": "r²SCAN+U", "program": "dft", "energy_above_hull_meV_per_atom": 0, "band_gap_eV": 2.22, "magnetic_order": "antiferromagnetic", "kind_of_order_is_decided_in_this_method": false}, "notes_on_the_results": {"notes": ["With 2% less and more volume (steps of 0.02 in ln V), and the shape and atoms relaxed, in the same magnetic order, the pressure changes by +0.89 and −0.78 GPa, which is a bulk modulus of 41.7 GPa. Each 1% of volume changes a by 0.24% and c by 0.53%.", "The r²SCAN+U gap changes by −1 meV when squeezed and by +1 meV when stretched, so dE/d ln V is 0.05 eV and dE/dP is −1.2 meV per GPa.", "The gap stays direct, so the least direct gap has nearly the same slope.", "The integral of the spin density's size, which is 0.32 μB per atom, changes by −0.23% when squeezed and by +0.21% when stretched, so d ln m/d ln V is 0.11.", "A slope of under 1 eV in the volume is within the method's error, so even its sign is unsure.", "The remaining notes are on the crystal's structure and ground state.", "The magnetic order is undecided, since the lowest states are too close to rank with confidence."]}, "run_times": {"this_property": ["r²SCAN+U relaxation in a fixed cell, 7 runs (60 atoms, 48 k-points, spin-polarised): from 1.9 min (1 step) to 7.4 min (5 steps) on 16 vCPUs, summing to 30 min.", "r²SCAN+U single point with band energies, 3 runs (60 atoms, 48 k-points, spin-polarised): from 3.3 min (bands at 28 k-points) to 6.0 min (bands at 34 k-points) on 16 vCPUs (Intel Xeon), summing to 13 min.", "Together these used 11 vCPU-hours."]}}